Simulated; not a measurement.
{"formula": "Ba3PtO5", "space_group": "P4/mbm", "property": "lattice thermal conductivity", "of": {"temperature_K": 300}, "method": {"name": "harmonic phonons by finite displacements in r²SCAN", "program": "Our DFT code for the forces and phonopy 4.13 for the interpolation, with our own scripts for the force constants and sums", "known_error": "In our tests of r²SCAN, 11 of 136 crystals with a measured structure had an imaginary mode, and in 7 crystals whose lowest mode was at 20i to 73i cm⁻¹, VASP's lay within 9 cm⁻¹ of it."}, "notes": ["The electrons are smeared by 0.15 eV, which weakens any anomaly that comes from the Fermi surface.", "The k-points can move a metal's low modes far: in our tests a denser mesh raised one by half in one metal, and made a large imaginary one real in another.", "The spectrum is that of this magnetic state, and weak moments that the real metal lacks could hide an instability.", "The values leave out spin–orbit coupling.", "The remaining notes are on the crystal's structure and ground state.", "Without a U, r²SCAN can turn an insulating oxide or halide with moments into a metal.", "The magnetic orders were compared without spin–orbit coupling, which is strong on Pt, and can change which is lowest.", "r²SCAN can give a metal moments that are too large, or that the real one lacks, and can choose the wrong order."], "caution": "Some of these results are doubtful; see the notes after them.", "structure": {"cell": {"a": 7.204, "c": 6.206}, "sites": [["Ba", "2a", 0, 0, 0], ["Ba", "4h", 0.1741, 0.6741, 0.5], ["Pt", "2d", 0, 0.5, 0], ["O", "2b", 0, 0, 0.5], ["O", "8k", 0.3641, 0.8641, 0.2163]], "relaxed_in": "r²SCAN", "starting_structure": "a calculated one from the Alexandria database"}, "values": {"conductivity_W_per_m_K": null}, "ground_state": {"method": "r²SCAN", "program": "our DFT code", "energy_above_hull_meV_per_atom": 88, "magnetic_order": "ferromagnetic"}, "notes_on_the_results": {"notes": ["No conductivity was calculated, since the Boltzmann equation needs every phonon to be real.", "The imaginary modes weren't calculated again with more k-points, although too few can make one where the bands are steep.", "There are imaginary modes at 6 of the 6 wavevectors that were calculated. The lowest calculated mode is 236i cm⁻¹ at M. It has 97% of its kinetic energy on O, and moves the atoms mostly along c. O moves furthest. So in r²SCAN the crystal would distort at 0 K, but that functional can invent such a mode in a magnetic metal. In our test it gave a stable ferromagnet (hcp Co) a mode of about 250i cm⁻¹ in two codes, where PBEsol has a real one at 266 cm⁻¹.", "The remaining notes are on the crystal's structure and ground state.", "Spin–orbit coupling takes the ground state's density of states at the Fermi level from 0.74 to 0.54 per eV per atom. So large a change may come from a sharp peak, and is then unreliable."]}, "run_times": {"this_property": ["Our DFT code, r²SCAN single point, 43 runs (spin-polarised): from 29 s (18 atoms, 128 k-points) to 3.0 min (36 atoms, 64 k-points) on 16 vCPUs (Intel Xeon), summing to 78 min.", "phonopy, phonon spectrum and thermal properties from given force constants (18 atoms): 2 s on 4 vCPUs (AMD EPYC).", "phonopy, phonon density of states from given force constants (18 atoms): 2 s on 4 vCPUs (AMD EPYC).", "Together these used 21 vCPU-hours."]}}